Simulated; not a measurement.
{"formula": "ZnSc2GeO6", "space_group": "R3", "property": "lattice thermal conductivity", "of": {"temperature_K": 300}, "method": {"name": "the phonons' Boltzmann equation with three-phonon, four-phonon and isotope scattering, and wave-like tunnelling between branches, on forces from r²SCAN", "program": "The DFT code, phono3py 4.13 and FourPhonon 1.3, with our own scripts for the force constants", "known_error": "In our test of r²SCAN near 300 K on 44 crystals that are bonded in three dimensions, it lay typically 13% above single crystals' measured values and 50% above polycrystals', and one in ten was off by a factor of 2."}, "notes": ["The crystal is taken as perfectly ordered, and any mixing of its elements on one kind of site, as in a solid solution, would usually lower the conductivity, and greatly if their masses differ widely.", "The conductivity is a mean over directions, for the perfect lattice as it is at 0 K, whether or not that survives to this temperature.", "The force constants were fitted to the forces in 142 randomly displaced supercells, with Born charges found by perturbation theory with r²SCAN.", "The strongest bonds set the cubic forces' share, which says little of a loosely held atom.", "The carriers' medians are weighted by the heat that each mode carries, and that of the free path needn't be the product of the other two. These medians follow whichever modes still carry the heat, so more scattering can raise them.", "Branches are counted from the lowest at each wavevector.", "The phonons' mesh has 1,089 wavevectors, and a listed mode's share of the heat is that of all its equivalent wavevectors together. The modes nearest Γ also stand for the longer waves that the mesh misses, so their shares, and those of the lowest frequencies, depend on the mesh.", "Tunnelling between branches is in the conductivity, and is left out of the shares of the heat and of the medians.", "An element's sites are numbered in the order in which the structure lists them.", "Wavevectors q are in the reciprocal axes of the conventional cell.", "The remaining notes are on the crystal's structure and ground state.", "The gap in r²SCAN is typically 20 to 30% too narrow, by our tests."], "values": {"conductivity_W_per_m_K": 5.8, "conductivity_by_axis_W_per_m_K": {"a": 5.8, "b": 5.8, "c": 5.7}, "isotopically_pure_conductivity_W_per_m_K": 5.8, "conductivity_in_100_nm_grains_W_per_m_K": 3.8, "frequency_below_which_heat_is_carried_in_100_nm_grains_cm-1": {"50%": 83, "90%": 259}, "percent_of_heat_by_the_lowest_three_branches_in_100_nm_grains": 71, "lattice_thermal_diffusivity_mm2_per_s": 2.0, "isochoric_heat_capacity_MJ_per_m3_K": 2.9, "heat_carriers": {"median_free_path_nm": 51, "median_speed_km_per_s": 3.6, "median_lifetime_ps": 11, "percent_of_heat_capacity_that_carries_half_the_heat": 0.41}, "frequency_below_which_heat_is_carried_cm-1": {"50%": 64, "90%": 201}, "percent_of_heat_by_frequency_cm-1": {"0 to 50": 29, "50 to 100": 46, "100 to 150": 10, "150 to 200": 5, "200 to 250": 3, "250 to 300": 2, "over 300": 5}, "percent_of_heat_by_branch": {"1": 22, "2": 40, "3": 19, "4": 4, "5": 2, "6": 2, "7 to 30": 11}, "modes_that_carry_the_most_heat": [{"branch": 2, "at": "q = (1/11, 0, 0)", "equivalent_wavevectors": 6, "frequency_cm-1": 26, "speed_km_per_s": 4.0, "lifetime_ps": 80, "percent_of_heat": 8.1}, {"branch": 3, "at": "q = (1/11, 0, 0)", "equivalent_wavevectors": 6, "frequency_cm-1": 52, "speed_km_per_s": 7.4, "lifetime_ps": 19, "percent_of_heat": 6.6}, {"branch": 1, "at": "q = (1/11, 0, 0)", "equivalent_wavevectors": 6, "frequency_cm-1": 24, "speed_km_per_s": 3.5, "lifetime_ps": 49, "percent_of_heat": 3.8}, {"branch": 1, "at": "q = (0, 1/11, 1/3)", "equivalent_wavevectors": 6, "frequency_cm-1": 42, "speed_km_per_s": 4.0, "lifetime_ps": 36, "percent_of_heat": 3.7}, {"branch": 2, "at": "q = (1/11, 0, 1/3)", "equivalent_wavevectors": 6, "frequency_cm-1": 43, "speed_km_per_s": 4.0, "lifetime_ps": 32, "percent_of_heat": 3.4}, {"branch": 2, "at": "q = (0, 1/11, 1/3)", "equivalent_wavevectors": 6, "frequency_cm-1": 43, "speed_km_per_s": 4.0, "lifetime_ps": 30, "percent_of_heat": 3.1}, {"branch": 3, "at": "q = (0, 0, 1/3)", "equivalent_wavevectors": 2, "frequency_cm-1": 55, "speed_km_per_s": 6.7, "lifetime_ps": 22, "percent_of_heat": 2.9}, {"branch": 3, "at": "q = (1/11, 0, 1/3)", "equivalent_wavevectors": 6, "frequency_cm-1": 74, "speed_km_per_s": 6.6, "lifetime_ps": 10, "percent_of_heat": 2.9}], "heat_capacity_weighted_anharmonic_linewidth_percent_of_frequency": 2.3, "cubic_forces_at_classical_thermal_displacements_percent_of_harmonic": 15, "four_phonon_percent_of_heat_carrying_phonons_scattering": 12, "tunnelling_percent_of_conductivity": 7}, "structure": {"cell": {"a": 5.185, "c": 13.893}, "sites": [["Zn", "3a", 0, 0, 0], ["Sc", "3a", 0, 0, 0.2218], ["Sc", "3a", 0, 0, 0.729], ["Ge", "3a", 0, 0, 0.5212], ["O", "9b", 0.0349, 0.3376, 0.1233], ["O", "9b", 0.0447, 0.6617, 0.2818]], "relaxed_in": "r²SCAN", "starting_structure": "a calculated one from the Alexandria database"}, "ground_state": {"method": "r²SCAN", "program": "dft", "energy_above_hull_meV_per_atom": 63, "magnetic_order": "none"}, "notes_on_the_results": {"notes": ["The conductivity would be 13% higher without four-phonon scattering, and 1% lower in the relaxation-time approximation.", "Our own correction for the longest sound waves, which phono3py's mesh samples poorly, gives 15% of the conductivity.", "The grains' walls are taken to scatter every phonon. The conductivity in grains includes 0.42 W/(m K) of tunnelling, which was calculated again with the walls' scattering added to the modes' widths.", "Tunnelling isn't calculated again for the mean values without four-phonon scattering and with one isotope of each element, but is held at 0.41 W/(m K).", "By the fitted force constants, the lowest optical mode at Γ is 105 cm⁻¹, moving the atoms mostly along c, with 70% of its kinetic energy on Zn and 15% on O; and the lowest mode of the waves that double the cell, at q = (1/2, 0, 1/2), is 87 cm⁻¹, moving the atoms mostly along c, with 82% of its kinetic energy on Zn and 11% on Sc (10% on Sc1). A mode can be low because its atoms are heavy, so these shares needn't show which atom is held most loosely.", "A separate calculation of its harmonic spectrum, by frozen waves, found no imaginary mode at its own wavevectors."]}, "run_times": {"this_property": ["Drawing of randomly displaced supercells: 1 s on 4 vCPUs (AMD EPYC).", "r²SCAN single point, 144 runs: from 10 s (30 atoms, 9 k-points) to 29 s (50 atoms, 9 k-points) on 4 vCPUs (AMD EPYC), summing to 41 min.", "r²SCAN single point, 2 runs (50 atoms, 12 k-points): 9 to 10 s each on 16 vCPUs (AMD EPYC).", "r²SCAN DFPT permittivity and Born charges with their ground state (10 atoms, 98 k-points, further k-points of its own for the field's response): 11 s on 16 vCPUs (AMD EPYC).", "phono3py and FourPhonon, phonon Boltzmann transport with three-phonon scattering and randomly sampled four-phonon processes, after a fit of force constants to given forces (10 atoms, 1,089 three-phonon q-points): 3.8 min on 16 vCPUs (AMD EPYC).", "Together these used 3.9 vCPU-hours."]}}